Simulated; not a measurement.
{"formula": "Cu2C5NH4SCl", "space_group": "Pc", "property": "surface energy and band edges", "of": {"face": "(1 0 0)", "terminations": ["CuCl, with H at 1.05 Å beneath it as cut", "H, with H at 0.14 Å and C at 0.42 Å beneath it as cut"]}, "method": {"name": "r²SCAN on a slab", "program": "dft"}, "notes": ["The slab's two sides differ, so its energy and stress are their means, and any pair of numbers is in the order of the terminations.", "The slab is bare and stoichiometric. A learned potential (PET-OMat) chose its cut.", "The remaining notes are on the crystal's structure and ground state.", "r²SCAN binds monovalent Cu in halides too weakly against divalent Cu and the metal, by 0.3 to 0.5 eV for each Cu atom in our tests against measurement. So it makes the real CuCl, CuBr and CuI unstable, and halides with less Cu too stable.", "r²SCAN puts Cu's and Ag's filled d levels too high, so such a compound's gap is typically 0.6 to 1.1 eV too narrow, and can close."], "caution": "Some of these results are doubtful; see the notes after them.", "structure": {"cell": {"a": 3.882, "b": 7.864, "c": 11.383, "beta": 93.38}, "sites": [["N", "2a", 0, 0.2399, 0], ["H", "2a", 0.1807, 0.3729, 0.3918], ["H", "2a", 0.217, 0.3178, 0.8479], ["H", "2a", 0.7166, 0.4919, 0.2127], ["H", "2a", 0.7776, 0.1915, 0.1576], ["Cu", "2a", 0.0265, 0.0065, 0.468], ["Cu", "2a", 0.4407, 0.1248, 0.6734], ["C", "2a", 0.0864, 0.466, 0.4523], ["C", "2a", 0.1075, 0.3621, 0.9281], ["C", "2a", 0.83, 0.4592, 0.131], ["C", "2a", 0.8628, 0.2908, 0.1001], ["C", "2a", 0.9465, 0.4146, 0.5568], ["S", "2a", 0.9274, 0.199, 0.6001], ["Cl", "2a", 0.4499, 0.0492, 0.3305]], "relaxed_in": "r²SCAN", "starting_structure": "a measured one from the Crystallography Open Database", "slab": {"atoms": 140, "thickness_A": 19.4, "surface_cell": {"a": 7.86, "b": 11.38, "gamma": 90.0}}}, "values": {"mean_surface_energy_J_per_m2": null, "ionisation_energy_eV": null, "electron_affinity_eV": null}, "ground_state": {"method": "r²SCAN", "program": "dft", "energy_above_hull_meV_per_atom": 238, "magnetic_order": "none"}, "notes_on_the_results": {"notes": ["As cut, the slab has an electric field inside, from a polar cut or from charge that passes between its sides, and it wasn't relaxed. Another termination of this face needn't have one. Such a field tilts a slab's levels, and makes its energy depend on its thickness. So its figures are unreliable, and none is given as a value.", "The cut breaks 2.2 Cu–Cl (2.36 Å) and 2.2 Cu–S (2.19 Å) bonds per nm², besides 2.2 Cu–Cu (2.91 Å) contacts, for the two new faces together."], "on_the_method": {"known_error": "None applies, since it gives no value."}}, "run_times": {"this_property": ["The learned potential PET-OMat, first guess at the structure, which DFT may not use (28 atoms): 10 s on 4 vCPUs (Intel Xeon).", "The learned potential PET-OMat, screening and relaxations of candidate slabs, 6 runs (at most 128 atoms): from 2.2 min (1 face) to 16 min (14 faces) on 16 vCPUs (AMD EPYC), summing to 34 min.", "r²SCAN single point, 20 runs: from 21 s (56 atoms, 3×3×3 k-mesh) to 11 min (140 atoms, 35 k-points, cell with vacuum) on 16 vCPUs, summing to 54 min.", "r²SCAN single point, 5 runs (28 atoms): from 23 s (42 k-points) to 38 s (48 k-points) on 4 vCPUs (Intel Xeon), summing to 2.4 min.", "r²SCAN relaxation in a fixed cell, 2 runs (10 k-points, cell with vacuum): 48 s (84 atoms, 14 steps) and 66 s (56 atoms, 10 steps) on 16 vCPUs.", "r²SCAN single point with band energies (84 atoms, 12 k-points, bands at 26 k-points, cell with vacuum): 62 s on 16 vCPUs (Intel Xeon).", "r²SCAN single point with band energies, 2 runs (28 atoms, bands at 1 k-point): 18 s (24 k-points) and 19 s (30 k-points) on 4 vCPUs (Intel Xeon).", "HSE06 single point with band energies (28 atoms, 24 k-points, bands at 4 k-points): 65 s on 16 vCPUs (Intel Xeon).", "HSE06 single point (56 atoms, 8 k-points, cell with vacuum): 3.0 min on 16 vCPUs (Intel Xeon).", "Together these used 26 vCPU-hours.", "These runs were for 9 cuts of its faces together."]}}